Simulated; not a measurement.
{"formula": "Rb3NaAg2As2", "space_group": "Pm", "property": "effective masses", "method": {"name": "r²SCAN+rVV10 without spin–orbit coupling or phonons, as the bare bands' conductivity masses, averaged over each edge's carriers at 300 K", "program": "The DFT code and BoltzTraP2 26.3.1", "known_error": "We have no test on bands as narrow as its holes', whose masses depend strongly on the functional, and whose real carriers often hop as small polarons, while in our tests the electrons' masses of 12 semiconductors were 8% off HSE06's."}, "notes": ["A carrier's mass is the harmonic mean over directions.", "The distance to the next band is the least at one k-point, among the states within 0.1 eV of the edge.", "Coordinates of k are in the reciprocal axes of the conventional cell.", "The remaining notes are on the crystal's structure and ground state.", "The gap in r²SCAN+rVV10 is typically 20 to 30% too narrow, by our tests."], "values": {"electron_mass_mₑ": 0.33, "electron_masses_by_direction_mₑ": {"along b": 0.21, "at 11° from the normal to the ab plane": 0.42, "at 11° from a": 0.47}, "electron_density_of_states_mass_mₑ": 0.33, "effective_density_of_conduction_states_at_300_K_per_cm3": 4.7e+18, "conduction_bottom_at": "Γ", "distance_to_the_next_conduction_band_eV": 0.34, "hole_mass_mₑ": 3.2, "hole_masses_by_direction_mₑ": {"normal to the ab plane": 2.2, "along b": 3.1, "along a": 6.8}, "hole_density_of_states_mass_mₑ": 3.6, "effective_density_of_valence_states_at_300_K_per_cm3": 1.7e+20, "valence_top_at": "zone-boundary point k = (0.5, 0, −0.5)", "distance_to_the_next_valence_band_eV": 0.14}, "structure": {"cell": {"a": 6.417, "b": 5.921, "c": 6.529, "beta": 102.29}, "sites": [["Rb", "1a", 0, 0, 0], ["Rb", "1a", 0.3534, 0, 0.6665], ["Rb", "1b", 0.0827, 0.5, 0.3735], ["Na", "1b", 0.6931, 0.5, 0.6735], ["Ag", "2c", 0.5525, 0.2476, 0.201], ["As", "1a", 0.799, 0, 0.4656], ["As", "1b", 0.3319, 0.5, 0.9261]], "relaxed_in": "r²SCAN+rVV10", "starting_structure": "a calculated one from the Open Quantum Materials Database"}, "ground_state": {"method": "r²SCAN+rVV10", "program": "dft", "energy_above_hull_meV_per_atom": 32, "magnetic_order": "none"}, "run_times": {"this_property": ["r²SCAN+rVV10 single point with band energies, 5 runs (8 atoms, 36 k-points): from 6 s (bands at 73 k-points) to 26 s (bands at 320 k-points) on 16 vCPUs, summing to 68 s.", "r²SCAN+rVV10 single point with band energies (8 atoms, 36 k-points, bands at 48 k-points): 26 s on 4 vCPUs (Intel Xeon).", "BoltzTraP2, band interpolation and Boltzmann transport (8 atoms, 5 bands, 635 irreducible k-points): 26 s on 4 vCPUs (Intel Xeon).", "Together these used 22 vCPU-minutes."]}}